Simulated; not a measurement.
{"formula": "In7AlSb8", "space_group": "F-43m", "property": "Seebeck coefficient against doping and temperature", "of": {"carriers": "electrons"}, "method": {"name": "Boltzmann equation at a constant relaxation time, on HSE06's bands with spin–orbit coupling, as our own script fitted them to its levels and r²SCAN's", "program": "The DFT code and BoltzTraP2 26.3.1", "known_error": "In our tests on five undoped semimetals at 300 K, it had the wrong sign in two, and missed the measured coefficients by 8 to 79 μV/K, while it gave another, Fe₂VAl, a false gap of about 1 eV. In later tests with the DFT code on ScAs and WSi₂, whose bands overlap by over 1 eV, it had the right signs, and missed their small coefficients by up to 7 μV/K. In our tests on 16 doped crystals with gaps under 1 eV in r²SCAN, it missed 66 measured coefficients by 20 μV/K in the median, and nine in ten by under 70."}, "notes": ["BoltzTraP2 interpolated the bands from 52 k-points that symmetry leaves distinct, and misses further points near the edges by about 2 meV.", "Each mass is that of one parabolic band with as many electrons and the same conductivity or Seebeck coefficient. Those are of the electrons alone, and count the undoped crystal's own among them.", "While one sign of carrier conducts, the coefficient depends on how the relaxation time changes with energy, and not on its length. The second set of values has scattering in proportion to the density of states, which in doped crystals missed measurements by more, nearly always falling short, and sometimes had the wrong sign.", "Doping only moves the Fermi level in the static crystal's bands, which is crude at 10²¹ per cm³. Phonon drag and polarons are left out, and whether the crystal can be so doped or so heated isn't calculated.", "The remaining notes are on the crystal's structure and ground state.", "The ground state's two gaps alone don't show whether spin–orbit coupling has inverted the bands.", "With spin–orbit coupling a gap in r²SCAN+rVV10 is usually too narrow, unless the bands are inverted, so it needn't be nearer the real one than the gap without."], "caution": "Some of these results are doubtful; see the notes after them.", "structure": {"cell": {"a": 12.947}, "sites": [["In", "4a", 0, 0, 0], ["In", "24g", 0.0008, 0.25, 0.25], ["Al", "4b", 0.5, 0.5, 0.5], ["Sb", "16e", 0.3792, 0.3792, 0.3792], ["Sb", "16e", 0.875, 0.875, 0.875]], "relaxed_in": "r²SCAN+rVV10", "starting_structure": "an ordered model of a disordered alloy, made by putting other elements into a structure from the Materials Project or the Crystallography Open Database and relaxing it with the learned potential PET-OMat"}, "values": {"net_doping_per_cm3": [1e+18, 1e+19, 1e+20, 1e+21], "seebeck_coefficient_microvolt_per_K": {"300 K": [-96, -33, null, null], "600 K": [-174, -74, null, null], "900 K": [-200, -137, null, null]}, "seebeck_coefficient_with_scattering_by_density_of_states_microvolt_per_K": {"300 K": [-43, 1, null, null], "600 K": [-99, 0, null, null], "900 K": [-134, -17, null, null]}, "conductivity_over_relaxation_time_1e18_per_ohm_m_s": {"300 K": [0.63, 3.5, null, null], "600 K": [0.55, 3.3, null, null], "900 K": [0.57, 2.9, null, null]}, "undoped_seebeck_coefficient_microvolt_per_K": {"300 K": -502, "600 K": -241, "900 K": -161}, "undoped_seebeck_coefficient_with_scattering_by_density_of_states_microvolt_per_K": {"300 K": -600, "600 K": -282, "900 K": -184}, "undoped_conductivity_over_relaxation_time_1e18_per_ohm_m_s": {"300 K": 0.00062, "600 K": 0.062, "900 K": 0.34}, "undoped_carriers_of_each_sign_per_cm3": {"300 K": 700000000000000.0, "600 K": 9e+16, "900 K": 6.4e+17}, "fermi_level_above_the_conduction_band_bottom_eV": {"300 K": [0.1, 0.33, null, null], "600 K": [0.06, 0.3, null, null], "900 K": [0.03, 0.25, null, null]}, "conductivity_mass_in_electron_masses": {"300 K": [0.044, 0.079, null, null], "600 K": [0.052, 0.085, null, null], "900 K": [0.066, 0.098, null, null]}, "seebeck_mass_in_electron_masses": {"300 K": [0.034, 0.052, null, null], "600 K": [0.039, 0.059, null, null], "900 K": [0.05, 0.083, null, null]}, "highest_power_factor_over_relaxation_time_1e10_W_per_m_K2_s": {"300 K": 0.62, "600 K": 7.1, "900 K": 23}, "doping_at_that_power_factor_per_cm3": {"300 K": 5e+17, "600 K": 4e+19, "900 K": 7e+19}, "seebeck_coefficient_at_that_power_factor_microvolt_per_K": {"300 K": -131, "600 K": -95, "900 K": -149}, "with_a_coefficient_of_at_least_100_microvolt_per_K": {"highest_power_factor_over_relaxation_time_1e10_W_per_m_K2_s": {"600 K": 1.8}, "doping_at_that_power_factor_per_cm3": {"600 K": 3e+18}, "seebeck_coefficient_at_that_power_factor_microvolt_per_K": {"600 K": -122}}, "gap_of_these_bands_eV": 0.38}, "ground_state": {"method": "r²SCAN+rVV10", "program": "dft", "energy_above_hull_meV_per_atom": 5, "magnetic_order": "none"}, "notes_on_the_results": {"notes": ["The bands are r²SCAN's, corrected by a fit to HSE06's own levels at 45 k-points. Near the edges the fit misses a point that is left out of it by about 4 meV, on average.", "The bands have a gap of 0.38 eV, against a gap of 0.13 eV in r²SCAN with spin–orbit coupling.", "Within 0.3 eV of their bottom, the conduction bands have minima at Γ (one valley).", "The undoped crystal's own electrons and holes change the coefficient by 10 μV/K or more up to 10¹⁸ per cm³ at 900 K, and the second set's often at heavier doping and lower temperature too. Those values hang on the gap, and on giving electrons and holes the same relaxation time.", "The undoped values hang on the gap, and the coefficient above all on the assumption that electrons and holes have the same relaxation time. At 300 and 600 K they hold only for a perfect crystal, since a real one's defects can outnumber so few carriers.", "A null Seebeck coefficient at one doping is where the Fermi level would lie over 0.5 eV beyond the gap, which wasn't calculated.", "The highest power factor is sought among the dopings of 10¹⁷ to 10²¹ per cm³ that give the coefficient the carriers' own sign, and leave the Fermi level within 0.5 eV of the gap. At 600 and 900 K it is still rising at one of those limits. At 600 K its coefficient is under 100 μV/K in size, so the carriers' own conduction of heat would leave a poor thermoelectric.", "The remaining notes are on the crystal's structure and ground state.", "In r²SCAN+rVV10, a gap as narrow as this crystal's is often half the real one, or less."]}, "run_times": {"this_property": ["r²SCAN single point, 2 runs (16 atoms): 10 s (16 k-points) and 12 s (4×4×4 k-mesh) on 4 vCPUs (AMD EPYC).", "r²SCAN single point with band energies, 3 runs (16 atoms, 4×4×4 k-mesh): from 10 s (bands at 2 k-points) to 21 s (bands at 20 k-points) on 4 vCPUs (AMD EPYC), summing to 42 s.", "r²SCAN+SOC single point with band energies, 6 runs (16 atoms, 4×4×4 k-mesh): from 17 s (bands at 2 k-points) to 54 s (bands at 33 k-points) on 16 vCPUs (AMD EPYC), summing to 3.1 min.", "Gaussian-process model of a hybrid's correction to the bands, 4 runs: 1 to 2 s each on 4 vCPUs (AMD EPYC), summing to 7 s.", "HSE06+SOC single point with band energies, 6 runs (16 atoms, 2×2×2 k-mesh, light settings): from 2.6 min (bands at 6 k-points) to 4.2 min (bands at 9 k-points) on 32 vCPUs (AMD EPYC), summing to 21 min.", "BoltzTraP2, band interpolation and Boltzmann transport (16 atoms, 28 bands, 52 irreducible k-points): 5 s on 4 vCPUs (AMD EPYC).", "BoltzTraP2, band interpolation and search for valleys (16 atoms, 28 bands, 52 irreducible k-points): 3 s on 4 vCPUs (AMD EPYC).", "Together these used 12 vCPU-hours."]}}